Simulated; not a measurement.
{"formula": "NiSeO3", "space_group": "Pnma", "property": "electronic permittivity and Born charges", "method": {"name": "HSE06 perturbation theory, with the ions held, on the structure from r²SCAN+U (U = 2.4 eV on Ni), in its magnetic order", "program": "dft", "known_error": "In our tests of HSE06 on 15 magnetic insulators, beside four in which it gave no value or didn't finish, the electronic permittivity was typically 6% from the measured one, and no crystal's mean error was much over 10%, except in two compounds of Eu, whose values were 20 and 51% too high."}, "notes": ["The indices and the reflectance, at normal incidence, hold well below the gap and above the vibrations, and the polarisability is by Clausius and Mossotti's relation. A single permittivity is a mean over directions, and the single index and the reflectance follow from the mean electronic permittivity. The principal indices are listed lowest first, and the birefringence is their spread.", "Tensors have x along a and y in the plane of a and b, and a Born tensor is that of the atom at its site's listed position, with a row for each direction of the field. An element's sites are numbered in the structure's order.", "The structure's stability wasn't tested in HSE06.", "The remaining notes are on the crystal's structure and ground state.", "A real form can lie above another if it is made at high pressure or temperature. DFT can also misrank two forms, as r²SCAN puts rutile above anatase, and hcp Co above bcc.", "In our tests on oxides of divalent Mn or Ni, the gap in r²SCAN with a U was mostly too narrow, by up to 1.8 eV.", "r²SCAN+U can choose the wrong magnetic order, or give one to a crystal that really has none."], "caution": "Some of these results are doubtful; see the notes after them.", "structure": {"cell": {"a": 5.903, "b": 7.548, "c": 4.949}, "sites": [["Ni", "4a", 0, 0, 0], ["Se", "4c", 0.0212, 0.25, 0.4805], ["O", "4c", 0.0719, 0.25, 0.8237], ["O", "8d", 0.183, 0.0753, 0.361]], "relaxed_in": "r²SCAN+U (U = 2.4 eV on Ni)", "starting_structure": "a calculated one from the Materials Project"}, "values": {"electronic_permittivity": 4.24, "refractive_index": 2.06, "principal_refractive_indices": [1.967, 2.097, 2.114], "birefringence": 0.147, "reflectance_below_the_gap": 0.12, "electronic_polarisability_Å3_per_formula_unit": 6.84, "electronic_permittivity_tensor": [[3.87, 0, 0], [0, 4.47, 0], [0, 0, 4.4]], "born_charges_e": [{"site": "Ni", "mean": 2.29, "tensor": [[2.32, 0.14, -0.09], [-0.11, 2.21, 0.27], [0.19, -0.38, 2.35]]}, {"site": "Se", "mean": 3.24, "tensor": [[2.42, 0, -0.45], [0, 3.8, 0], [-0.47, 0, 3.5]]}, {"site": "O1", "mean": -1.83, "tensor": [[-1.1, 0, 0.15], [0, -1.64, 0], [-0.35, 0, -2.76]]}, {"site": "O2", "mean": -1.85, "tensor": [[-1.82, 0.2, -0.02], [0.8, -2.18, -0.3], [0.24, -0.45, -1.55]]}]}, "ground_state": {"method": "r²SCAN+U", "program": "dft", "energy_above_hull_meV_per_atom": 17, "magnetic_order": "antiferromagnetic"}, "notes_on_the_results": {"notes": ["The field's k-mesh was a little too coarse. So HSE06's response is corrected by half of the change that PBEsol+U shows from that mesh to a converged one, since HSE06's electronic permittivity changed by about that share in our tests. Uncorrected, the mean electronic permittivity is 4.20.", "The remaining notes are on the crystal's structure and ground state.", "The crystal lies 17 meV per atom above another structure of this formula, one from the Materials Project in space group C2/c."]}, "run_times": {"this_property": ["HSE06 single point (20 atoms, 12 k-points, spin-polarised): 22 s on 16 vCPUs (AMD EPYC).", "HSE06 DFPT permittivity and Born charges with their ground state (20 atoms, 12 k-points, spin-polarised): 17 min on 16 vCPUs (AMD EPYC).", "PBEsol+U single point (20 atoms, 54 k-points, spin-polarised): 30 s on 4 vCPUs (AMD EPYC).", "PBEsol+U single point (20 atoms, 180 k-points, spin-polarised): 16 s on 16 vCPUs (AMD EPYC).", "PBEsol+U single point with band energies, 3 runs (20 atoms, 180 k-points, spin-polarised): from 16 s (bands at 10 k-points) to 29 s (bands at 101 k-points) on 16 vCPUs, summing to 70 s.", "PBEsol+U DFPT permittivity and Born charges with their ground state, 2 runs (20 atoms, spin-polarised): 47 s (12 k-points) and 4.1 min (54 k-points, 96-point k-mesh for the field's response in a reduced basis) on 16 vCPUs (AMD EPYC).", "Together these used 6.5 vCPU-hours."]}}